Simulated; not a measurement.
{"formula": "Ac4Ni3FeO12", "space_group": "P-1", "property": "electric field gradients and quadrupole couplings", "method": {"name": "r²SCAN+U (U = 2.4 eV on Ni and 2.5 eV on Fe)", "program": "our DFT code", "known_error": "In our tests on 74 crystals, none a known magnet or with a U, 83 quadrupole couplings lay typically 10% from the measured ones, but small ones can be far off, and in four salts with nearly degenerate d orbitals Fe's Mössbauer splittings were mostly 1.6 to 3 times too large."}, "notes": ["The gradients are for atoms at rest. Vzz is the tensor's principal value of largest size. A coupling is the size of eQVzz/h, for the isotope's tabulated quadrupole moment Q (Stone, IAEA, INDC(NDS)-0833, 2021). A site's number counts its element's sites in the structure's order.", "We haven't compared a gradient at Ac1 and Ac2 with measurement, so the known error doesn't cover it.", "The gradients are those of the magnetic state, whose order, uneven filling of the orbitals or slight distortion can give a site a gradient or an asymmetry that the structure's symmetry forbids. Where it makes a site's atoms differ, the largest is given. An NQR line leaves out the hyperfine field of that order, which would split it.", "The values leave out spin–orbit coupling.", "The remaining notes are on the crystal's structure and ground state.", "r²SCAN+U can choose the wrong magnetic order, or give one to a crystal that really has none."], "caution": "Some of these results are doubtful; see the notes after them.", "structure": {"cell": {"a": 5.545, "b": 5.547, "c": 7.857, "alpha": 90, "beta": 89.93, "gamma": 90}, "sites": [["Ni", "1a", 0, 0, 0], ["Ni", "1b", 0, 0, 0.5], ["Ni", "1e", 0.5, 0.5, 0], ["Fe", "1h", 0.5, 0.5, 0.5], ["Ac", "2i", 0, 0.4998, 0.2455], ["Ac", "2i", 0.5, 0.0001, 0.7545], ["O", "2i", -0.0001, 0.9913, 0.7516], ["O", "2i", 0.2415, 0.2587, 0.9959], ["O", "2i", 0.2416, 0.7353, 0.496], ["O", "2i", 0.2647, 0.2416, 0.5041], ["O", "2i", 0.2588, 0.7585, 0.004], ["O", "2i", 0.5, 0.5078, 0.7487]], "relaxed_in": "r²SCAN+U (U = 2.4 eV on Ni and 2.5 eV on Fe)", "starting_structure": "a guess, made by putting other elements into another crystal's structure, and relaxing or resizing it with learned potentials"}, "values": {"sites": {"Ni1": {"Vzz_1e21_V_per_m2": null}, "Ni2": {"Vzz_1e21_V_per_m2": -0.39, "asymmetry": 0.04, "isotope": "61Ni", "quadrupole_coupling_size_MHz": 1.55, "highest_NQR_line_MHz": 0.773}, "Ni3": {"Vzz_1e21_V_per_m2": null}, "Fe": {"Vzz_1e21_V_per_m2": 0.55, "asymmetry": 0.03}, "Ac1": {"Vzz_1e21_V_per_m2": 2.51, "asymmetry": 0.31}, "Ac2": {"Vzz_1e21_V_per_m2": 2.28, "asymmetry": 0.37}, "O1": {"Vzz_1e21_V_per_m2": 11.3, "asymmetry": 0.0, "Vzz_axis": "along c (towards a neighbouring Ni)", "isotope": "17O", "quadrupole_coupling_size_MHz": 6.98, "highest_NQR_line_MHz": 2.1}, "O2": {"Vzz_1e21_V_per_m2": 11.2, "asymmetry": 0.02, "Vzz_axis": "towards a neighbouring Ni", "isotope": "17O", "quadrupole_coupling_size_MHz": 6.95, "highest_NQR_line_MHz": 2.09}, "O3": {"Vzz_1e21_V_per_m2": 9.11, "asymmetry": 0.04, "Vzz_axis": "along its bonds to Fe and Ni", "isotope": "17O", "quadrupole_coupling_size_MHz": 5.64, "highest_NQR_line_MHz": 1.69}, "O4": {"Vzz_1e21_V_per_m2": 9.11, "asymmetry": 0.04, "Vzz_axis": "along its bonds to Fe and Ni", "isotope": "17O", "quadrupole_coupling_size_MHz": 5.64, "highest_NQR_line_MHz": 1.69}, "O5": {"Vzz_1e21_V_per_m2": 11.2, "asymmetry": 0.02, "Vzz_axis": "towards a neighbouring Ni", "isotope": "17O", "quadrupole_coupling_size_MHz": 6.95, "highest_NQR_line_MHz": 2.09}, "O6": {"Vzz_1e21_V_per_m2": 9.18, "asymmetry": 0.0, "Vzz_axis": "along c (along its bonds to Fe and Ni)", "isotope": "17O", "quadrupole_coupling_size_MHz": 5.68, "highest_NQR_line_MHz": 1.7}}}, "ground_state": {"method": "r²SCAN+U", "program": "our DFT code", "energy_above_hull_meV_per_atom": 0, "magnetic_order": "ferromagnetic"}, "notes_on_the_results": {"notes": ["In 10²¹ V/m², Vzz comes out as +0.15 (asymmetry 0.07) at Ni1 and +0.4 (asymmetry 0.03) at Ni3. That isn't given as a value, since it changes much with the k-points.", "By Löwdin's projections, O1's p orbital along the axis of Vzz holds 1.51 electrons, and the two across it 1.73 each on average; O2's p orbital along the axis of Vzz holds 1.51 electrons, and the two across it 1.72 each on average; O5's p orbital along the axis of Vzz holds 1.51 electrons, and the two across it 1.72 each on average. These counts move charge from anions to cations, so they compare only between sites with like neighbours, and to about 0.03 electron. In our tests such counts followed large changes of a gradient, but not always those of about 10%.", "The gradient at Ni2 is less sure than the known error says. In our repeats of gradients over 0.3 × 10²¹ V/m² that passed our other checks, our DFT code's and VASP's sizes differed by over a quarter at 17 of 48 sites of Ni and 12 of 44 of Ir, against 4% of all others.", "At Ni2, Fe, Ac1 and Ac2, a coarser mesh of k-points may change the gradient by up to a quarter, or by 0.04 × 10²¹ V/m² where it is small.", "The remaining notes are on the crystal's structure and ground state.", "The crystal's structure is within 0.1 Å of space group P4/m.", "The electrons with a U may settle in several states, and this is the lowest that a search found in this cell.", "The crystal comes out as a metal with its U, which suits insulators: a U favours moments, and an order of charges or orbitals that would open a gap can be missed."]}, "run_times": {"this_property": ["Our DFT code, r²SCAN+U single point with electric field gradients, 2 runs (20 atoms, spin-polarised): 1.8 min (378 k-points) and 7.0 min (768 k-points) on 16 vCPUs (AMD EPYC).", "Our DFT code, r²SCAN+U single point (20 atoms, 512 k-points, spin-polarised): 4.0 min on 16 vCPUs (Intel Xeon).", "Together these used 3.4 vCPU-hours."]}}